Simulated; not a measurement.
{"formula": "Co3Ge2", "space_group": "P-6m2", "property": "optical response and colour of a metal", "method": {"name": "r²SCAN", "program": "dft", "known_error": "In our tests on 21 metals, its reflectance near 633 nm missed the measured one by 4 percentage points in the median, but by 19 to 28 in copper, TiN and AuAl₂, and in an earlier test by 38 in VN."}, "notes": ["The spectrum is that of independent particles, without local fields or spin–orbit coupling. The free electrons' damping isn't calculated, but taken as 0.1 eV. The transitions between bands are smeared by 0.1 eV, and their lifetimes, which would smooth peaks and dips, are left out.", "A reflectance is a flat surface's at normal incidence, and the colour is that of its mirror reflection in daylight. They and ε are means over polarisations. The film is free-standing and has that mean ε, and the sunlight is AM1.5G. The sphere is far smaller than the wavelength, and a value for a range is a mean over photon energy.", "These are the figures of the magnetic order that is given, and can change much with that order. The plasma energy and colour can be far off if the moments are false. Its magnetic order, with its orbitals, has less symmetry than the structure, and so adds to any difference between polarisations. Domains, or warmth, would average that part out.", "The lowest plasmon is taken as the first energy at which ε₁ rises through zero with an ε₂ under 2, or under 5 if that zero is sharp. The strongest peak of energy loss can lie far higher. Over 8 eV ε₁ often grazes zero, so the plasmon can be many eV wide, and another zero could have counted. Its energy hasn't been tested against measurement.", "The remaining notes are on the crystal's structure and ground state.", "r²SCAN puts the magnetic metals Cr, Fe and Co too low in energy beside many of their compounds, so one that has been made can seem unstable, most of all where that element is among its competing phases.", "A non-collinear magnetic order, of which none was calculated, may be lower.", "r²SCAN can give a metal moments that are too large, or that the real one lacks, and can choose the wrong order."], "caution": "The crystal's structure or ground state is in some doubt; see the notes after the results.", "values": {"unscreened_plasma_energy_of_free_electrons_eV": 2.52, "polarisation_of_plasmon_and_onset": "across c", "lowest_plasmon_eV": 19.65, "interband_onset_eV": null, "reflectance_percent": {"450 nm": 48, "550 nm": 51, "633 nm": 52, "650 nm": 53}, "permittivity_at_633_nm": {"ε1": 2.4, "ε2": 20}, "interband_ε2": {"0.5 eV": 34, "0.75 eV": 43, "1 eV": 42, "1.25 eV": 28, "1.5 eV": 24, "2 eV": 20, "3 eV": 13, "5 eV": 13}, "colour_CIELAB": {"L*": 76, "a*": 0, "b*": 3, "C*": 3}, "sunlight_absorbed_by_an_opaque_piece_percent": 46, "daylight_through_a_10_nm_film_percent": 24, "width_of_hyperbolic_range_eV": null, "absorption_of_a_small_sphere_in_water_um2_per_um3": {"400 to 700 nm": 14, "700 to 1350 nm": 4.9}, "mean_interband_ε2_from_800_to_2500_nm": 34}, "structure": {"cell": {"a": 3.919, "c": 4.819}, "sites": [["Co", "1a", 0, 0, 0], ["Co", "2h", "1/3", "2/3", 0.2594], ["Ge", "1b", 0, 0, 0.5], ["Ge", "1e", "2/3", "1/3", 0]], "relaxed_in": "r²SCAN", "starting_structure": "a calculated one from the Alexandria database"}, "ground_state": {"method": "r²SCAN", "program": "dft", "energy_above_hull_meV_per_atom": 104, "magnetic_order": "antiferromagnetic"}, "notes_on_the_results": {"notes": ["The free electrons' plasma energy is 2.52 eV (2.8 across c and 1.7 along c). The plasmon is given for light polarised across c, where the crystal conducts best. That polarisation's ε₁ first rises through zero at 0.51 eV, but with an ε₂ of 42 that is too damped to count as a plasmon. The lowest zero that is sharp, or has little loss, is the plasmon at 19.65 eV.", "Up to 8 eV, the mean ε₂ of the transitions between bands has local peaks of 43 at 0.9 eV and 13 at 5.3 eV. For light polarised across c, the ε₂ of the transitions between bands is already over 1 at 0.3 eV, the lowest energy that is looked at, so no onset is given. A clear window, in which it stays under 1 just above the plasmon, is looked for only where the plasmon lies under 5 eV.", "At 633 nm, depending on the polarisation, it reflects 51% across c and 55% along c, a contrast of 5 points by the unrounded values.", "The absorption of a small sphere of it in water has no strong, clear peak between 0.5 and 5 eV, but rises to 36 μm² per μm³ by 5 eV. The sphere's plasmon needs ε₁ near −3.5 and a small ε₂.", "From 0.3 eV, the lowest energy that is looked at, to 1.21 eV, ε₁ is negative for one polarisation and positive for another, and that is the widest of several such stretches. But to count as hyperbolic it has to be larger in size than ε₂ in both, and no such range is 0.05 eV wide. Within that stretch it comes nearest at 0.48 eV, where ε is −5.4 + 45i across c and 12 + 32i along c.", "The order of its spins splits polarisations that the structure makes alike, so its contrast between polarisations and any hyperbolic range may owe something to that order, and aren't given as values.", "The remaining notes are on the crystal's structure and ground state.", "Another structure of this formula, one from OQMD in space group R-3m, lies 45 meV per atom below the crystal.", "In its magnetic order, a distortion strains the crystal by up to 0.4%, which is averaged out in the structure that is given."]}, "run_times": {"this_property": ["r²SCAN single point with independent-particle optics (10 atoms, 980 k-points, 152 bands, k·p interpolation between the k-points, spin-polarised): 2.7 min on 16 vCPUs (AMD EPYC)."]}}